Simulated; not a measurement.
{"formula": "BaNd2ZnO5", "space_group": "I4/mcm", "property": "the electronic and static permittivities, Born charges and optical vibrations at Γ", "method": {"name": "the dielectric response, starting from the crystal as relaxed in r²SCAN", "program": "our DFT code", "run_in": "r²SCAN", "as_run": ["Our DFT code calculated the response to a field and the vibrations at Γ by perturbation theory in r²SCAN, for the relaxed crystal. The k-mesh may be coarse for the vibrations. It wasn't refined further, since a small error in their forces would change the static permittivity by under 4%."], "by_quantity": ["birefringence: r²SCAN, of the electrons alone, at long wavelengths; in size", "refractive index: r²SCAN, of the electrons alone, at long wavelengths"], "in_general": "Perturbation theory gives the electronic permittivity and, except in most magnets, the Born charges. Where it can't take the ground state's functional, another stands in. Harmonic vibrations give the ions' part. Against measurements, r²SCAN's electronic permittivity was typically 5% off (HSE06's 2%), at worst 31% high or 66% low, and the top frequency 3%. Across 120 crystals, r²SCAN's static permittivity was typically 4% off below 20, and 21% above. Our DFT code gives the electrons' response and force constants. A repeat uses VASP. Our own scripts take slopes where runs give only forces or Berry phases, impose symmetry and sum rules, find the modes, and apply Gonze and Lee's formulas.", "caveats": ["Our PAW files hold the 4f electrons of Nd in the core, as those of a trivalent ion, so its 4f moments and levels are left out unless a method treats that shell by name."]}, "notes": ["Our DFT code calculated the response to a field and the vibrations at Γ by perturbation theory in r²SCAN, for the relaxed crystal. The k-mesh may be coarse for the vibrations. It wasn't refined further, since a small error in their forces would change the static permittivity by under 4%."], "values": {"electronic_permittivity": 4.44, "static_permittivity": 24.3, "refractive_index": 2.108, "birefringence": 0.021, "lowest_optical_vibration_at_Γ_in_cm⁻¹": 76, "highest_vibration_at_Γ_without_the_longitudinal_shift_in_cm⁻¹": 649, "highest_vibration_at_Γ_with_the_longitudinal_shift_in_cm⁻¹": 657}, "structure": {"cell": {"a": 6.771, "c": 11.561}, "sites": [["Ba", "4a", 0, 0, 0.25], ["Nd", "8h", 0.1726, 0.6726, 0], ["Zn", "4b", 0, 0.5, 0.25], ["O", "4c", 0, 0, 0], ["O", "16l", 0.1442, 0.6442, 0.3687]], "relaxed_in": "r²SCAN", "starting_structure": "a measured one from the Crystallography Open Database"}, "notes_on_the_results": {"notes": ["Electronic permittivity ε∞, with the ions held: 4.47 in the plane of a and b and 4.38 along c, with a mean of 4.44. Well below the gap and above the vibrations, the mean gives a refractive index of 2.108, and the birefringence is 0.021, with the lower index for a field along c.", "Born charges in e, as means over directions: Ba +2.71 (principal values +2.53, +2.53 and +3.06), Nd +3.98 (principal values +3.51, +3.97 and +4.44), Zn +2.00 (principal values +1.69, +1.69 and +2.61), O1 −2.64 (principal values −2.95, −2.95 and −2.02), O2 −2.50 (principal values −3.03, −2.28 and −2.21).", "Static permittivity, with the ions free and the cell held: 25.0 in the plane of a and b and 22.7 along c, with a mean of 24.3. Of the 19.8 that the ions add to the mean, 6.36 comes from the vibration at 181 cm⁻¹ (kinetic energy 46% Nd and 44% O), 2.80 from that at 204 cm⁻¹ (49% O, 36% Zn and 13% Nd) and 2.68 from that at 108 cm⁻¹ (71% Ba and 13% O). The lowest vibration that adds 0.1 or more is at 100 cm⁻¹ (69% Ba and 28% Nd), and adds 0.46. The polar vibrations' mean frequency, weighted by what each adds and taken over inverse squares, is 167 cm⁻¹.", "Optical vibrations at Γ, without the longitudinal shift, run from 76 to 649 cm⁻¹, and number 51. The lowest one's kinetic energy is 77% Ba and 21% Nd, and the highest one's 100% O. With the field that a long polar wave brings, the highest frequency in any direction is 657 cm⁻¹, and that vibration's kinetic energy is 88% O."]}, "run_times": {"this_calculation": ["Our DFT code, r²SCAN DFPT Γ-point phonons, permittivity and Born charges with their ground state (18 atoms, 32 k-points, 64-point k-mesh for the field's response in a reduced basis): 5.0 min on 16 vCPUs (Intel Xeon)."]}}